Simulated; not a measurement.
{"guest": "O", "face": "C54-TiSi₂(131)", "about": "O on the face and between the atoms under it. That bears on whether it gathers at the face of a growing film of TiSi2, or is buried in it. The face was cut from the crystal with a = 4.81, b = 8.27, c = 8.54 Å, with Si and Ti outermost.", "coverage": "7 O atoms in the cell, or 9.5 on each nm². One goes under the face while the others stay on their sites.", "method": "Plane-wave PAW DFT in VASP 6.6.1, with its usual datasets at 450 eV. rev-vdW-DF2 made the structures, from the proposals of the learned potential PET-MAD. RPBE, BEEF-vdW and r²SCAN+rVV10 are single points on those, with all lengths scaled to each one's own lattice. The face is an ideal one, in a small cell with no other defect, and energies are electronic unless they say otherwise. The slab is Ti20Si40, 9.8 Å thick with its lowest 18 atoms held, in a cell of 0.74 nm² by 23.3 Å. Its k-mesh is 3×2 shifted for structures and 4×4 shifted for energies, which are extrapolated from a Gaussian smearing of 0.2 eV, and have a dipole correction. The slab's runs have no spin, and each state was tested for a magnet from one start in rev-vdW-DF2. Against rev-vdW-DF2's, lengths are +0.7% in RPBE, -0.1% in BEEF-vdW, -0.4% in r²SCAN+rVV10. A depth is measured from the surface that a ball of radius 4 Å traces as it rolls over the film's nuclei. An atom is on the face where that is negative, shallow down to 2.15 Å, and deep from there to 4.3 Å.", "search": "PET-MAD relaxed 64 layers on the lone atom's sites, and DFT 2 of them. The layer is the lowest whose atoms all stay apart and on the face. It was then lowered by 1 move of a single atom to a better site on the face. The atom that goes under is PET-MAD's most weakly bound, among those whose removal moves no other by over 0.9 Å, if there are any. PET-MAD relaxed 480 starts of that atom, on the face and under it, and found 129 minima that leave the other atoms on their sites. DFT relaxed the lowest few of each zone. A zone's state is the lowest that ended there. Any structure in which whole planes of the film had slid was set aside, even if lower, since these values are for the unfaulted film. PET-MAD then tried 91 bands between near minima, and 48 pushes of the atom. A top is the highest saddle that DFT converged on the lowest route that was found between two states, and was followed down on both sides. A route may begin at any site on the face whose depth is less than −0.8 Å, since moves along the face are taken to be easier. A lower state or route may exist, and a hop this near the face needn't have the bulk's barrier. Last, as a test, each buried state with a film atom over 0.6 Å off its clean site was shaken at random, by about 0.08 Å an atom, and relaxed again. One such shake can miss an unstable state.", "known_errors": ["Our check against measurements, mostly quoted ones, had only lone atoms in pure metals, with no halogen and only two on a lattice site. It added the interstitials' zero-point energies. For the deepest H's energy against the enthalpy of solution in the bulk, in 14 cases (H), rev-vdW-DF2 was off by a mean 0.11 eV (24% of their mean size), and by 21% in the changes between them, which met our mark. The first figure is 42% in RPBE, 52% in BEEF-vdW and 23% in r²SCAN+rVV10. For the face's state against the deepest, beside the enthalpy of segregation, in 15 cases (C, S, Si and H), rev-vdW-DF2 was off by a mean 0.29 eV (23% of their mean size), and by 56% in the changes between them, which missed our mark. The first figure is 25% in RPBE, 25% in BEEF-vdW and 30% in r²SCAN+rVV10. Those on a lattice site were off by 0.70 eV (50%) and 0.75 eV (79%), against measurements that we had marked beforehand as weak.", "For the barriers against measured ones, most of which are of diffusion in the bulk and were set beside the inner hop's, in 15 cases (C, H, N and O), rev-vdW-DF2 was off by a mean 0.24 eV (18% of their mean size), and by 34% in the changes between them, which missed our mark. The first figure is 17% in RPBE, 19% in BEEF-vdW and 19% in r²SCAN+rVV10.", "In random samples, the differences between a case's states and tops moved by a mean 0.01 eV (1% of their mean size) and at most 0.10 eV, in 174 cases, with two more k-points each way in rev-vdW-DF2. Lone atoms' formation energies then moved by a mean 0.01 eV (1% of their mean size) and at most 0.14 eV, in 171 cases. The Bader charges' grid wasn't tested.", "Our DFT code, a second code with its own datasets, differed on the energies between states and tops by a mean 0.02 eV (1% of their mean size) and at most 0.14 eV, in 122 cases, and in r²SCAN+rVV10 by a mean 0.02 eV (1% of their mean size) and at most 0.15 eV, in 122 cases. It didn't repeat the formation energies.", "On lattice sites, a larger slab moved those differences in rev-vdW-DF2 by a mean 0.11 eV (13% of their mean size) and at most 0.53 eV, in 18 cases, and the formation energies by a mean 0.09 eV (5% of their mean size) and at most 0.59 eV, in 20 cases.", "Between the atoms, a larger slab moved those differences in rev-vdW-DF2 by a mean 0.08 eV (4% of their mean size) and at most 0.37 eV, in 9 cases, and the formation energies by a mean 0.05 eV (4% of their mean size) and at most 0.20 eV, in 9 cases.", "With three times the starts, on the same potential, 1 of 119 states and 1 of 15 tops were new or over 0.05 eV lower."], "states": {"on the face": {"mean_formation_energy_eV": {"from": "H2O less H2, in the gas", "rev-vdW-DF2": -1.57, "RPBE": -1.18, "BEEF-vdW": -1.45, "r²SCAN+rVV10": -1.66, "range": "0.48 eV, 33% of their mean size", "signs": "agree"}, "in_rev-vdW-DF2": {"depth_Å": -1.34, "height_over_the_clean_face's_outermost_atoms_Å": 1.3, "nearest_neighbours_Å": {"Si": [1.67], "Ti": [1.88]}, "nearest_other_guest_Å": 2.83, "bader_charge_e": -1.33, "largest_move_of_a_film_atom_Å": 0.91, "strain_energy_of_the_film_without_its_guests_on_the_structures_mesh_eV": 1.84, "wavenumbers_cm-1": "208 513 614", "it_and_its_neighbours_Å": "O 0.00 0.00 1.30; Si 1.30 -0.18 0.27; Ti -1.47 -0.09 0.12; O -2.40 -4.24 1.50; O -3.18 0.69 0.83; O 2.94 -3.67 0.85; O 0.53 -4.39 1.60; O 2.73 -0.72 1.08; O 3.18 2.90 0.28"}}, "shallow": {"energy_over_that_on_the_face_eV": {"signs": "agree"}, "in_rev-vdW-DF2": {"depth_Å": 0.22, "height_over_the_clean_face's_outermost_atoms_Å": -0.35, "nearest_neighbours_Å": {"Si": [1.79, 1.8], "Ti": [2.01, 2.12]}, "nearest_other_guest_Å": 2.42, "bader_charge_e": -1.58, "largest_move_of_a_film_atom_Å": 1.21, "strain_energy_of_the_film_without_its_guests_on_the_structures_mesh_eV": 2.91, "wavenumbers_cm-1": "326 521 597", "it_and_its_neighbours_Å": "O 0.00 0.00 -0.35; Si -1.65 0.70 -0.37; Si 0.53 -1.33 0.74; Ti 1.73 0.97 -0.65; Ti -0.23 -0.63 -2.36; O -3.61 -1.16 1.65; O -0.01 -5.01 0.85; O 1.95 -0.50 0.99; O -0.65 -1.08 1.94; O 1.55 2.60 1.00; O -1.94 -2.68 0.38"}}, "deep": {"energy_over_that_on_the_face_eV": {"rev-vdW-DF2": 2.06, "RPBE": 2.32, "BEEF-vdW": 2.31, "r²SCAN+rVV10": 2.27, "range": "0.26 eV, 12% of their mean size", "signs": "agree"}, "in_rev-vdW-DF2": {"depth_Å": 2.57, "height_over_the_clean_face's_outermost_atoms_Å": -2.74, "nearest_neighbours_Å": {"Si": [1.81, 1.81], "Ti": [1.99, 2.04]}, "nearest_other_guest_Å": 4.34, "bader_charge_e": -1.6, "largest_move_of_a_film_atom_Å": 1.01, "strain_energy_of_the_film_without_its_guests_on_the_structures_mesh_eV": 2.43, "wavenumbers_cm-1": "408 485 512", "it_and_its_neighbours_Å": "O 0.00 0.00 -2.74; Si -1.67 0.02 -2.04; Si 1.42 0.14 -1.62; Ti -0.14 -1.98 -2.94; Ti -0.17 0.78 -4.62; O 0.88 -0.08 1.71; O 0.11 4.82 0.87; O -2.14 0.57 0.99; O 3.75 -0.12 1.70; O -2.44 3.53 1.05; O 2.32 -1.86 0.46"}}}, "barriers": {"rates": "By transition-state theory for one atom, at kT/h over the highest in free energy of the top and the two states, with no tunnelling or count of equivalent paths. Only that atom vibrates, harmonically and as in rev-vdW-DF2, with modes under 50 cm⁻¹ raised to that. At a top it has the two modes across its own motion.", "°C": [200, 300, 400], "from the face to the shallow state": {"route": "PET-MAD's route has 4 saddles, of which DFT tried the highest 4. DFT tried the tops of 3 routes.", "inward": {"rev-vdW-DF2_zero_point_change_to_the_top_eV": -0.02, "rev-vdW-DF2_prefactor_at_300_°C_per_s": "6.0e+12", "log10_rate_constant_per_s": {"rev-vdW-DF2": [2.2, 4.1, 5.4], "RPBE": [0.8, 2.9, 4.4], "BEEF-vdW": [2.8, 4.6, 5.8], "r²SCAN+rVV10": [2.3, 4.2, 5.5], "range": [2.0, 1.7, 1.4]}}, "outward": {"barrier_eV": {"rev-vdW-DF2": 0.75, "RPBE": 0.68, "BEEF-vdW": 0.59, "r²SCAN+rVV10": 0.79, "range": "0.20 eV, 28% of their mean size"}, "rev-vdW-DF2_zero_point_change_to_the_top_eV": -0.03, "rev-vdW-DF2_prefactor_at_300_°C_per_s": "8.2e+12", "log10_rate_constant_per_s": {"rev-vdW-DF2": [5.2, 6.5, 7.5], "RPBE": [6.0, 7.2, 8.1], "BEEF-vdW": [6.9, 8.0, 8.7], "r²SCAN+rVV10": [4.8, 6.2, 7.3], "range": [2.1, 1.8, 1.4]}}, "top_in_rev-vdW-DF2": {"depth_Å": 0.38, "height_over_the_clean_face's_outermost_atoms_Å": -0.1, "nearest_neighbours_Å": {"Si": [1.73, 1.93], "Ti": [2.24]}, "nearest_other_guest_Å": 2.39, "bader_charge_e": -1.56, "largest_move_of_a_film_atom_Å": 1.21, "strain_energy_of_the_film_without_its_guests_on_the_structures_mesh_eV": 3.12, "wavenumbers_cm-1": "349 619", "it_and_its_neighbours_Å": "O 0.00 0.00 -0.10; Si -1.03 -0.57 1.17; Si 1.41 -0.74 0.99; Ti 0.47 0.17 -2.29; O -2.52 -0.05 1.42; O 0.79 -4.22 0.89; O 2.66 0.34 0.90; O 0.23 -0.46 2.23; O 2.40 3.45 1.08; O -1.17 -2.15 0.62"}, "minima_on_its_two_sides_in_rev-vdW-DF2": {"outer": {"is": "shallow", "depth_Å": 0.44, "eV_against_the_top_on_the_structures_mesh": -0.43}, "inner": {"is": "shallow", "depth_Å": 0.71, "eV_against_the_top_on_the_structures_mesh": -0.22}}}, "from the shallow state to the deep state": {"route": "PET-MAD's route has 9 saddles, of which DFT tried the highest 4. DFT tried the tops of 3 routes.", "inward": {"no_single_barrier_or_rate": "In rev-vdW-DF2 on the structures' mesh, the route passes a minimum 0.28 eV under this state, at a depth of -1.3 Å, from which it has to climb 2.56 eV. That minimum would hold the atom, and the top's height wouldn't give the time that this way takes.", "top_over_this_state_eV": {"rev-vdW-DF2": 2.27, "RPBE": 2.26, "BEEF-vdW": 2.36, "r²SCAN+rVV10": 2.48, "range": "0.22 eV, 9% of their mean size"}}, "outward": {"no_single_barrier_or_rate": "In rev-vdW-DF2 on the structures' mesh, the route passes a minimum 2.09 eV under this state, at a depth of -1.3 Å, from which it has to climb 1.40 eV. That minimum would hold the atom, and the top's height wouldn't give the time that this way takes.", "top_over_this_state_eV": {"rev-vdW-DF2": 0.47, "RPBE": 0.41, "BEEF-vdW": 0.41, "r²SCAN+rVV10": 0.42, "range": "0.06 eV, 14% of their mean size"}}, "top_in_rev-vdW-DF2": {"depth_Å": 1.64, "height_over_the_clean_face's_outermost_atoms_Å": -1.69, "nearest_neighbours_Å": {"Si": [1.68], "Ti": [1.95, 2.05]}, "nearest_other_guest_Å": 3.26, "bader_charge_e": -1.47, "largest_move_of_a_film_atom_Å": 1.12, "strain_energy_of_the_film_without_its_guests_on_the_structures_mesh_eV": 3.72, "wavenumbers_cm-1": "370 685", "it_and_its_neighbours_Å": "O 0.00 0.00 -1.69; Si 1.38 0.90 -1.34; Ti -0.57 -1.49 -2.80; Ti -0.97 0.18 0.11; O 0.17 0.22 1.69; O 3.78 -3.55 0.90; O -2.64 0.90 0.84; O 3.06 0.60 1.55; O -2.79 3.87 1.17; O 1.83 -1.51 0.55"}, "minima_on_its_two_sides_in_rev-vdW-DF2": {"outer": {"is": "shallow", "depth_Å": 0.95, "eV_against_the_top_on_the_structures_mesh": -0.47}, "inner": {"is": "deep", "depth_Å": 2.57, "eV_against_the_top_on_the_structures_mesh": -0.47}}}}, "doubts": ["Some of these results are doubtful; see the notes after them."], "notes_on_the_results": {"doubts": ["The top before the deep state may be too high, as another route couldn't be settled in DFT. Its proposed saddle didn't converge."]}, "run_times": ["rev-vdW-DF2 single points on a crystal at several volumes in VASP (6 atoms): 784 s on 16 vCPUs (AMD EPYC).", "RPBE single points on a crystal at several volumes in VASP (6 atoms): 281 s on 16 vCPUs (AMD EPYC).", "BEEF-vdW single points on a crystal at several volumes in VASP (6 atoms): 917 s on 16 vCPUs (AMD EPYC).", "r²SCAN+rVV10 single points on a crystal at several volumes in VASP (6 atoms): 1,004 s on 16 vCPUs (AMD EPYC).", "a search with the learned potential PET-MAD, 11 runs (60 to 67 atoms): 20 to 4,022 s each on 16 vCPUs (AMD EPYC, Intel Xeon).", "rev-vdW-DF2 relaxation of a slab in VASP, with the learned potential PET-MAD choosing the steps, 21 runs (60 to 67 atoms): 478 to 1,650 s each on 16 vCPUs (AMD EPYC, Intel Xeon).", "rev-vdW-DF2 single point on a slab in VASP, with Bader's charges by critic2, 8 runs (60 to 67 atoms): 597 to 2,038 s each on 16 vCPUs (AMD EPYC, Intel Xeon).", "RPBE, BEEF-vdW and r²SCAN+rVV10 single points on a slab in VASP, 6 runs (60 to 67 atoms): 2,307 to 6,995 s each on 16 vCPUs (AMD EPYC, Intel Xeon).", "rev-vdW-DF2 test for spin in VASP (60 atoms): 1,679 s on 16 vCPUs (Intel Xeon).", "rev-vdW-DF2 test for spin, force constants of a guest, and single point without it in VASP, 5 runs (67 atoms): 2,244 to 6,902 s each on 16 vCPUs (AMD EPYC, Intel Xeon).", "rev-vdW-DF2 test for spin, force constants of a guest, and single point without it in VASP (67 atoms): 5,481 s on 32 vCPUs (AMD EPYC).", "rev-vdW-DF2 search for a saddle in VASP, with the learned potential PET-MAD choosing the steps, 14 runs (67 atoms): 879 to 4,900 s each on 16 vCPUs (AMD EPYC, Intel Xeon).", "rev-vdW-DF2 band between two minima in VASP, with the learned potential PET-MAD choosing the steps, 6 runs (67 atoms): 973 to 8,702 s each on 32 vCPUs (AMD EPYC, Intel Xeon).", "rev-vdW-DF2 relaxations from a saddle's two sides in VASP, with the learned potential PET-MAD choosing the steps, 2 runs (67 atoms): 2,936 to 2,992 s each on 16 vCPUs (AMD EPYC).", "rev-vdW-DF2 relaxation of a molecule, and its single points in four functionals, in VASP, 2 runs (2 to 3 atoms): 132 to 209 s each on 16 vCPUs (AMD EPYC)."]}